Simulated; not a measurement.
{"formula": "CoPtS4", "space_group": "C2/m", "property": "orbital make-up of the electronic states", "method": {"name": "r²SCAN+rVV10, with Löwdin's projections of the states", "program": "our DFT code", "known_error": "In our tests on 61 crystals, our DFT code and VASP agreed within 0.05 eV on a centre and 1 point on a share nine times in ten, but another choice of orbitals often changes a share by 10 to 60% of itself, and typically moves a centre by 0.1 eV, or by 0.3 for an early metal's d and 0.7 for a metal's p."}, "notes": ["Our DFT code projects the states on free atoms' orbitals, made orthogonal by Löwdin's method, and our own script averages over energy, so counts and shares are approximate.", "A shell's centre is the mean energy of the middle 80% of its filled states, over all its element's atoms, and its marks are the means around their 10% and 90% points. Its count includes its share of the bonds, so a formally empty shell has one too.", "Energies are from the Fermi level, and states are counted down to −12 eV, or −17 for S 3p. A shell may have gaps between its marks, so its centre is a mean and needn't be a level. Weight in a distant band can pull a mark far out, and the centre too.", "Densities of states are of both spins, and are converged to about 5%, except beside narrow peaks and in dips. Those at the Fermi level are averaged over about 0.1 eV, so beside a steep edge they take in its tail.", "The rest of the states lies in shells that aren't named, such as most elements' outer s, or in no orbital, as between the atoms. Most metals' empty p shells aren't projected on, so their neighbours' counts and shares take in part of that weight.", "These states are calculated without spin–orbit coupling, which would split Pt 5d."], "structure": {"cell": {"a": 11.236, "b": 3.449, "c": 5.981, "beta": 122.08}, "sites": [["Co", "2a", 0, 0, 0], ["Pt", "2d", 0, 0.5, 0.5], ["S", "4i", 0.1255, 0, 0.4429], ["S", "4i", 0.3786, 0, 0.0315]], "relaxed_in": "r²SCAN+rVV10", "starting_structure": "a calculated one from the Alexandria database"}, "values": {"filled_shells": {"Co 3d": {"electrons_per_atom": 7.6, "centre_eV": -1.77, "lower_mark_eV": -4.2, "upper_mark_eV": -0.6}, "Pt 5d": {"electrons_per_atom": 8.2, "centre_eV": -4.26, "lower_mark_eV": -6.5, "upper_mark_eV": -1.7}, "S 3p": {"electrons_per_atom": 4.4, "centre_eV": -3.66, "lower_mark_eV": -6.6, "upper_mark_eV": -0.8}}, "states_at_the_fermi_level_per_eV_per_atom": 0.25, "mean_states_per_eV_per_atom_in_ranges_from_the_fermi_level": {"−1.5 to 0 eV": 0.97, "−0.3 to 0 eV": 0.29, "0 to 0.3 eV": 0.25, "0 to 1.5 eV": 0.18}, "shares_at_the_fermi_level_percent": {"S 3p": 61, "Co 3d": 27, "Pt 5d": 7, "the rest": 5}, "states_at_the_fermi_level_per_eV_per_atom_of_its_element": {"Co 3d": 0.39, "Pt 5d": 0.11, "S 3p": 0.22}}, "ground_state": {"method": "r²SCAN+rVV10", "program": "our DFT code", "energy_above_hull_meV_per_atom": 73, "magnetic_order": "none"}, "notes_on_the_results": {"notes": ["Within 1.5 eV of the Fermi level the density of states, per eV and atom and averaged over about 0.1 eV, is highest (1.50) at −1.20 eV. It stays above half of that from −1.63 to −0.43 eV, which reaches beyond those 1.5 eV. Within 1.5 eV of the Fermi level it is lowest (0.013) at +1.10 eV."]}, "run_times": {"this_property": ["Our DFT code, r²SCAN+rVV10 single point with density of states (6 atoms, 12×12×12 k-mesh, 22×22×22 k-mesh for the density of states): 33 s on 16 vCPUs (AMD EPYC)."]}}